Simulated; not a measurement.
{"formula": "NaLi3NiTeO6", "space_group": "C2", "property": "Bader charges", "method": {"name": "r²SCAN+U (U = 2.4 eV on Ni), with Bader's analysis of the density", "program": "our DFT code", "known_error": "In our tests on over 100 crystals, our DFT code's and VASP's mean charges of an element differed by 0.01 e in the median, and by about 0.3 e at most, in perchlorates, where our DFT code's match a calculation with all the electrons."}, "notes": ["A Bader charge is not an oxidation state: in a salt it's usually smaller, and in an alloy it also counts how the atoms share the space.", "Our own script averages the atoms' charges, and gives any maximum of the density on a bond between two like atoms of a non-metal or metalloid to those atoms.", "The values leave out spin–orbit coupling.", "The remaining notes are on the crystal's structure and ground state.", "In our tests on oxides of divalent Mn or Ni, the gap in r²SCAN with a U was mostly too narrow, by up to 1.8 eV.", "r²SCAN+U can choose the wrong magnetic order, or give one to a crystal that really has none."], "values": {"mean_charges_e": {"Na": 0.85, "Li": 0.91, "Ni": 1.29, "Te": 3.34, "O": -1.37}, "mean_basin_volumes_Å3": {"Na": 6.8, "Li": 3.2, "Ni": 9.1, "Te": 8.5, "O": 14.0}}, "structure": {"cell": {"a": 5.292, "b": 9.154, "c": 5.177, "beta": 110.4}, "sites": [["Na", "2a", 0, 0, 0], ["Li", "2b", 0, 0.171, 0.5], ["Li", "2b", 0, 0.4958, 0.5], ["Li", "2b", 0, 0.8311, 0.5], ["Ni", "2a", 0, 0.6659, 0], ["Te", "2a", 0, 0.3325, 0], ["O", "4c", 0.2087, 0.4877, 0.2372], ["O", "4c", 0.2215, 0.3204, 0.7723], ["O", "4c", 0.2542, 0.6899, 0.764]], "relaxed_in": "r²SCAN+U (U = 2.4 eV on Ni)", "starting_structure": "a calculated one from the Open Quantum Materials Database"}, "ground_state": {"method": "r²SCAN+U", "program": "our DFT code", "energy_above_hull_meV_per_atom": 31, "magnetic_order": "antiferromagnetic"}, "run_times": {"this_property": ["Our DFT code, r²SCAN+U single point with Bader charges (24 atoms, 168 k-points, spin-polarised): 90 s on 16 vCPUs (Intel Xeon)."]}}